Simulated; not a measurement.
{"formula": "Y2Pt3GaGe4", "space_group": "P-4m2", "property": "optical response and colour of a metal", "method": {"name": "r²SCAN", "program": "dft", "known_error": "In our tests on 21 metals, its reflectance near 633 nm missed the measured one by 4 percentage points in the median, but by 19 to 28 in copper, TiN and AuAl₂, and in an earlier test by 38 in VN."}, "notes": ["The spectrum is that of independent particles, without local fields or spin–orbit coupling. The free electrons' damping isn't calculated, but taken as 0.1 eV. The transitions between bands are smeared by 0.1 eV, and their lifetimes, which would smooth peaks and dips, are left out.", "A reflectance is a flat surface's at normal incidence, and the colour is that of its mirror reflection in daylight. They and ε are means over polarisations. The film is free-standing and has that mean ε, and the sunlight is AM1.5G. The sphere is far smaller than the wavelength, and a value for a range is a mean over photon energy.", "The lowest plasmon is taken as the first energy at which ε₁ rises through zero with an ε₂ under 2, or under 5 if that zero is sharp. The strongest peak of energy loss can lie far higher. Over 8 eV ε₁ often grazes zero, so the plasmon can be many eV wide, and another zero could have counted. Its energy hasn't been tested against measurement."], "values": {"unscreened_plasma_energy_of_free_electrons_eV": 4.13, "least_unscreened_plasma_energy_over_polarisations_eV": 2.25, "polarisation_of_plasmon_and_onset": "across c", "lowest_plasmon_eV": 16.07, "interband_onset_eV": null, "reflectance_percent": {"450 nm": 50, "550 nm": 49, "633 nm": 50, "650 nm": 50}, "permittivity_at_633_nm": {"ε1": 2.8, "ε2": 19}, "interband_ε2": {"0.5 eV": 44, "0.75 eV": 36, "1 eV": 26, "1.25 eV": 21, "1.5 eV": 23, "2 eV": 18, "3 eV": 15, "5 eV": 7.9}, "colour_CIELAB": {"L*": 76, "a*": 1, "b*": 0, "C*": 1}, "sunlight_absorbed_by_an_opaque_piece_percent": 45, "daylight_through_a_10_nm_film_percent": 25, "width_of_hyperbolic_range_eV": 0.0, "absorption_of_a_small_sphere_in_water_um2_per_um3": {"400 to 700 nm": 14, "700 to 1350 nm": 5.9}, "mean_interband_ε2_from_800_to_2500_nm": 29}, "structure": {"cell": {"a": 4.087, "c": 11.003}, "sites": [["Y", "2g", 0, 0.5, 0.2446], ["Pt", "1a", 0, 0, 0], ["Pt", "2g", 0, 0.5, 0.6378], ["Ga", "1b", 0.5, 0.5, 0], ["Ge", "1c", 0.5, 0.5, 0.5], ["Ge", "1d", 0, 0, 0.5], ["Ge", "2g", 0, 0.5, 0.8574]], "relaxed_in": "r²SCAN", "starting_structure": "a calculated one from the Alexandria database"}, "ground_state": {"method": "r²SCAN", "program": "dft", "energy_above_hull_meV_per_atom": 56, "magnetic_order": "none"}, "notes_on_the_results": {"notes": ["The free electrons' plasma energy is 4.13 eV (4.8 across c and 2.3 along c). The plasmon is given for light polarised across c, where the crystal conducts best. That polarisation's ε₁ first rises through zero at 1.39 eV, but with an ε₂ of 18 that is too damped to count as a plasmon. The lowest zero that is sharp, or has little loss, is the plasmon at 16.07 eV.", "Up to 8 eV, the mean ε₂ of the transitions between bands has a local peak of 9.6 at 6.4 eV. For light polarised across c, the ε₂ of the transitions between bands is already over 1 at 0.3 eV, the lowest energy that is looked at, so no onset is given. A clear window, in which it stays under 1 just above the plasmon, is looked for only where the plasmon lies under 5 eV.", "At 633 nm, depending on the polarisation, it reflects 48% across c and 54% along c, a contrast of 6 points.", "The absorption of a small sphere of it in water has no strong, clear peak between 0.5 and 5 eV, but rises to 56 μm² per μm³ by 5 eV. The sphere's plasmon needs ε₁ near −3.5 and a small ε₂.", "From 4.72 eV to 6.41 eV, ε₁ is negative for one polarisation and positive for another, and that is the widest of several such stretches. But to count as hyperbolic it has to be larger in size than ε₂ in both, and no such range is 0.05 eV wide. Within that stretch it comes nearest at 6.20 eV, where ε is 1.3 + 9.2i across c and −1.1 + 8.3i along c."]}, "run_times": {"this_property": ["r²SCAN single point with independent-particle optics (10 atoms, 324 k-points, 162-point k-mesh for the optics, 153 bands, k·p interpolation between the k-points): 2.5 min on 4 vCPUs (AMD EPYC)."]}}